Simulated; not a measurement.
{"formula": "Ba2YInSe5", "space_group": "Cmc2_1", "property": "each d shell's own U and V, and the gap and moments with them", "method": {"name": "linear response for U and V, starting from the crystal as relaxed in r²SCAN+rVV10", "program": "dft", "settings": {"element": "Y"}, "run_in": "PBEsol+U+V", "as_run": ["The DFT code calculated U and V by linear response in PBEsol, without spin and with no atom moved, and repeated that until they were self-consistent."], "by_quantity": ["band gap: PBEsol with its own U and V"], "in_general": "U, the repulsion within a d shell, and V, that with the ligands' p shells, come from their occupations' response to shifted levels, self-consistently in PBEsol, on the ground state's structure and magnetic order. A U belongs to its functional and orbitals, here the 2+ ions'. Gaps missed measured ones by 0.7 eV on average. A 3d oxide's valence top can be falsely O p, as in LiCoO₂. The DFT code calculates the states, their responses and each U and V. Our own scripts take means, gaps and orbitals' shares from its outputs, and the middle of any V that it gives only as a range.", "caveats": ["U and V are calculated, but the orbitals on which they act were chosen here partly for giving gaps nearer to some measured ones, perhaps including this crystal's."]}, "notes": ["The DFT code calculated U and V by linear response in PBEsol, without spin and with no atom moved, and repeated that until they were self-consistent."], "values": {"mean_U_by_linear_response_in_eV": 2.67, "mean_V_to_the_ligands_by_linear_response_in_eV": 0.4, "band_gap_by_PBEsol+U+V_in_eV": 1.11, "largest_moment_of_an_atom_by_PBEsol+U+V_in_μB": 0, "d_share_of_the_valence-band_top_by_PBEsol+U+V_in_%": 1}, "structure": {"cell": {"a": 4.27, "b": 18.811, "c": 13.322}, "sites": [["Ba", "4a", 0, 0.1172, 0], ["Ba", "4a", 0, 0.1325, 0.3679], ["Y", "4a", 0, 0.2107, 0.6639], ["In", "4a", 0, 0.4482, 0.2449], ["Se", "4a", 0, 0.05, 0.6314], ["Se", "4a", 0, 0.291, 0.0238], ["Se", "4a", 0, 0.3129, 0.3127], ["Se", "4a", 0, 0.3568, 0.6813], ["Se", "4a", 0, 0.4948, 0.9163]], "relaxed_in": "r²SCAN+rVV10", "starting_structure": "a measured one from the Crystallography Open Database"}, "notes_on_the_results": {"notes": ["U: Y 2.67 eV. V: Y–Se 0.60 eV at 2.76 Å and 0.22 eV at 3.06 Å, with 0.33 to 0.47 eV at lengths between.", "Raising the d levels of one Y atom drives electrons out of its shell at 0.308 per eV with the potential held, and at 0.174 once the other electrons have responded. U is roughly the difference of those two rates' reciprocals.", "Occupations of the natural d orbitals, out of 1: Y, 1.32 electrons, 0.21 × 2, 0.08 × 3 of each spin.", "Band gap: U and V give 1.11 eV, the same U alone gives 1.10 eV, and plain PBEsol gives 1.09 eV.", "Within 0.3 eV of the k-mesh's band edges, the valence band is 94% Se p, and the conduction band 31% Se p and 68% other orbitals. Here d is counted on the 2+ ions' orbitals, and the other orbitals are all the rest, such as s bands and the other cations' empty shells."]}, "run_times": {"this_calculation": ["PBEsol+U+V self-consistent Hubbard parameters by DFPT with ground states and bands (18 atoms, 5 k-points, 5-point q-mesh): 4.8 min on 32 vCPUs (AMD EPYC)."]}}